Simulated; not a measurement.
{"molecule": "SiCl(NMe2)3", "what": "How chlorotris(dimethylamino)silane ionises, takes up an electron and breaks into ions, in the gas", "formula": "C6H18ClN3Si", "ligands": {"NMe2": "dimethylamido"}, "about": "Each species is calculated as one molecule in vacuum, in its lowest form found. Molecules are chosen to fill series, and some have never been made.", "series": ["The ions of Si(NMe2)3X, in the gas", "The ions of SiClX3, in the gas", "The ions of SiCl₄₋ₙ(NMe2)ₙ, in the gas", "The ions of SiCl(NMe2)ₙ, in the gas", "Ions by the loss of X from Si(NMe2)3X, in the gas", "Ions by the loss of Cl from SiClX3, in the gas", "Ions by the loss of Cl from SiCl₄₋ₙ(NMe2)ₙ, in the gas", "Ions by the loss of Cl from SiCl(NMe2)ₙ, in the gas", "Ions by the loss of NMe2 from Si(NMe2)3X, in the gas", "Ions by the loss of X from SiClX3, in the gas", "Ions by the loss of NMe2 from SiCl₄₋ₙ(NMe2)ₙ, in the gas", "Ions by the loss of NMe2 from SiCl(NMe2)ₙ, in the gas"], "method": {"program": "PySCF 2.15.1, with density fitting. Our own code converges most of its orbitals, by direct minimisation, moves the atoms, and does some of its sums in a faster order.", "structures": "Relaxed in ωB97X-D3(BJ) and def2-TZVP (def2-SVP on C and H past 12 atoms), with core potentials beyond Kr, and with diffuse s and p functions for an anion. Differences of its forces gave the harmonic vibrations. Hirshfeld's charges and spins rest on spherical, spin-restricted Hartree–Fock atoms in their ground configurations, with fractional fillings.", "search": "A neutral's shapes, conformers and spins were searched with the learned potential OrbMol-v2, and then with DFT. Each ion was relaxed in its likely spins, first in def2-SVP, from the neutral's structure, from forms that the potential proposed and, with up to 8 atoms, from stretched and bent ones. NMe2⁺ also started with a hydrogen moved on to the radical's N, O or S. An ion is given in the lowest form that any start reached, even if its bonds changed. Other isomers weren't searched for, and may lie lower.", "energies": "Differences of single points on those structures, with all electrons and scalar relativity (X2C), in x2c-TZVPPall with diffuse s, p and d functions (on H, x2c-TZVPall with a diffuse s). Each electronic state is the lowest found in ωB97X-D3(BJ), and the other methods start from it. Open shells are unrestricted, and so is a singlet where that was found to lower it. The main method is ωB97M-V, whose VV10 term is added after convergence, and B2GP-PLYP is a double hybrid. Each species has the spin that is lowest in ωB97M-V, unless all three other functionals put another lower. PBE0, and r²SCAN more so, tend to spread a hole or an extra electron too widely, which makes such ions too stable. An anion counts only if it holds its electron, in ωB97M-V and at its own structure, since the energy of one that doesn't depends on the basis.", "shared_terms": "Every method's value includes the same spin–orbit shift, from two-component X2C with Boettger's screening, in a split-valence basis, with 30% exact and 70% non-collinear Slater exchange, whose spin part is scaled where a transition metal's spin would otherwise change. In tests that scaling itself lowered a state by up to 0.14 eV (2% of an ionisation energy), and which states had it isn't recorded. The shift can also miss much of a degenerate level's lowering, which matters most in small radicals of heavy metals. Adiabatic values and thresholds are for 0 K, with the same unscaled zero-point energies. Vertical ones have none. An affinity is positive where the anion lies below the neutral.", "neutrals_whose_search_was_refined_in_PBE0-D3(BJ)_in_dft": ["SiCl(NMe2)3", "Si(NMe2)3", "SiCl(NMe2)2", "NMe2"]}, "checks_against_measurements": ["On 58 measured vertical ionisation energies of main-group molecules (all closed-shell, and mostly halides, hydrides and organics), ωB97M-V is off by a mean of 0.14 eV (1.3%), which passes the limit of 3% that was set beforehand, as do its trends. It had no case like this one, so this counts as unchecked.", "On 34 measured adiabatic ionisation energies of main-group molecules (mostly small hydrides, halides and alkyls, and none of Ga, In, Sn or Zn), ωB97M-V is off by a mean of 0.16 eV (1.6%), which passes the limit of 3% that was set beforehand, as do its trends. It had no case like this one, so this counts as unchecked.", "On 16 measured thresholds of dissociative ionisation (of halomethanes, three hydrides and three carbonyls), ωB97M-V is off by a mean of 0.25 eV (2.1%), which passes the limit of 3% that was set beforehand, as do its trends. It had no case like this one, so this counts as unchecked.", "Vertical affinities and the other thresholds have no check of their own."], "check_of_the_search": "120 of these molecules, of up to 25 atoms, were drawn at random and calculated again from other starts, with twice the search. Of 63 main-group ones, 59 kept their ionisation energies and adiabatic affinity within 0.05 eV (about 0.5% of an ionisation energy), and in 1 a value changed by over 0.2 eV or only one search found the ion. Of 57 with a transition metal, 54 kept their ionisation energies and adiabatic affinity within 0.05 eV (about 0.5% of an ionisation energy), and in none a value changed by over 0.2 eV or only one search found the ion.", "check_in_a_second_code": "Psi4 1.11 repeated ωB97M-V's single points for 56 small molecules drawn at random, from its own first guess and with no search for the electronic state. Of 99 adiabatic ionisation energies and affinities, 88 agree within 0.02 eV (about 0.2% of an ionisation energy, or 1% of an affinity), and 9 differ by over 0.1 eV. In 8 of those Psi4's total energies are the higher, as they would be if it stopped in a higher state. The median difference is 0.3 meV. ", "ionisation": {"vertical_ionisation_energy": {"eV": {"ωB97M-V": 8.33, "PBE0-D3(BJ)": 7.88, "r²SCAN-D4": 7.54, "B2GP-PLYP-D3(BJ)": 8.33}, "agreement": "They agree on its sign, and span 0.79 eV (9% of ωB97M-V's).", "of_which_eV": {"spin–orbit": 0.0}}, "adiabatic_ionisation_energy": {"eV": {"ωB97M-V": 7.64, "PBE0-D3(BJ)": 7.32, "r²SCAN-D4": 7.1, "B2GP-PLYP-D3(BJ)": 7.48}, "agreement": "They agree on its sign, and span 0.54 eV (7% of ωB97M-V's).", "of_which_eV": {"zero-point": -0.02, "spin–orbit": 0.0}}, "the_ion's_relaxation_from_the_neutral's_structure_in_ωB97M-V_eV": -0.68, "the_orbital_that_is_emptied_in_ωB97M-V": {"percent_on": {"N 2p": 71, "H 1s": 18, "C 2p": 4}, "rms_radius_Å": 1.8, "without_that_electron_it_is_a": "doublet"}}, "attachment": {"notes": ["At the neutral's structure, SiCl(NMe2)3⁻ isn't bound in these calculations, so no vertical affinity is given.", "No form of SiCl(NMe2)3⁻ was found that holds its electron and lies less than 1 eV above SiCl(NMe2)3, in ωB97X-D3(BJ) and without zero-point energy."]}, "breaking": {"a_threshold_is": "The least energy that an electron has to bring, for two parts at rest in their lowest forms. An ion can appear later than that, since no barrier or rate of breaking is calculated, and attachment happens only at the molecule's resonances, which aren't calculated either. A negative threshold means that the step gives out energy. To break a bond into neutrals or an ion pair, an electron usually has to excite the molecule first, which can take several eV more than the energy given. Only the breaks that are listed were calculated, and another, such as one within a ligand or the loss of H2 or HX, may need less.", "breaks": [{"parts": [{"species": "Si(NMe2)3", "name": "tris(dimethylamido)silicon", "spins": {"Si(NMe2)3": "doublet", "Si(NMe2)3⁺": "singlet", "Si(NMe2)3⁻": "singlet"}, "in_ωB97M-V_eV": {"adiabatic ionisation energy": 4.78, "adiabatic electron affinity": 1.13}}, {"species": "Cl", "name": "chlorine atom", "spins": {"Cl": "doublet", "Cl⁺": "triplet", "Cl⁻": "singlet"}, "in_ωB97M-V_eV": {"adiabatic ionisation energy": 12.99, "adiabatic electron affinity": 3.59}}], "thresholds": [{"bond dissociation energy at 0 K": "SiCl(NMe2)3 → Si(NMe2)3 + Cl", "eV": {"ωB97M-V": 5.22, "PBE0-D3(BJ)": 4.99, "r²SCAN-D4": 4.94, "B2GP-PLYP-D3(BJ)": 5.06}, "agreement": "They agree on its sign, and span 0.28 eV (5% of ωB97M-V's).", "of_which_eV": {"zero-point": -0.09, "spin–orbit": -0.04}}, {"dissociative ionisation": "e⁻ + SiCl(NMe2)3 → Si(NMe2)3⁺ + Cl + 2 e⁻", "eV": {"ωB97M-V": 9.99, "PBE0-D3(BJ)": 9.97, "r²SCAN-D4": 9.96, "B2GP-PLYP-D3(BJ)": 9.86}, "agreement": "They agree on its sign, and span 0.13 eV (1% of ωB97M-V's).", "of_which_eV": {"zero-point": 0.03, "spin–orbit": -0.04}, "dissociation_energy_of_SiCl(NMe2)3⁺_into_these_in_ωB97M-V_eV": 2.35}, {"dissociative ionisation": "e⁻ + SiCl(NMe2)3 → Si(NMe2)3 + Cl⁺ + 2 e⁻", "eV": {"ωB97M-V": 18.2, "PBE0-D3(BJ)": 17.96, "r²SCAN-D4": 17.97, "B2GP-PLYP-D3(BJ)": 17.95}, "agreement": "They agree on its sign, and span 0.25 eV (1% of ωB97M-V's).", "of_which_eV": {"zero-point": -0.09, "spin–orbit": -0.01}, "dissociation_energy_of_SiCl(NMe2)3⁺_into_these_in_ωB97M-V_eV": 10.56}, {"dissociative attachment": "e⁻ + SiCl(NMe2)3 → Si(NMe2)3⁻ + Cl", "eV": {"ωB97M-V": 4.09, "PBE0-D3(BJ)": 4.09, "r²SCAN-D4": 4.07, "B2GP-PLYP-D3(BJ)": 4.13}, "agreement": "They agree on its sign, and span 0.06 eV (1% of ωB97M-V's).", "of_which_eV": {"zero-point": -0.18, "spin–orbit": -0.04}}, {"dissociative attachment": "e⁻ + SiCl(NMe2)3 → Si(NMe2)3 + Cl⁻", "eV": {"ωB97M-V": 1.63, "PBE0-D3(BJ)": 1.47, "r²SCAN-D4": 1.37, "B2GP-PLYP-D3(BJ)": 1.55}, "agreement": "They agree on its sign, and span 0.26 eV (16% of ωB97M-V's).", "of_which_eV": {"zero-point": -0.09, "spin–orbit": 0.0}}, {"ion pair": "e⁻ + SiCl(NMe2)3 → Si(NMe2)3⁺ + Cl⁻ + e⁻", "eV": {"ωB97M-V": 6.41, "PBE0-D3(BJ)": 6.45, "r²SCAN-D4": 6.39, "B2GP-PLYP-D3(BJ)": 6.35}, "agreement": "They agree on its sign, and span 0.10 eV (2% of ωB97M-V's).", "of_which_eV": {"zero-point": 0.03, "spin–orbit": 0.0}}]}, {"parts": [{"species": "SiCl(NMe2)2", "name": "chlorobis(dimethylamido)silicon", "spins": {"SiCl(NMe2)2": "doublet", "SiCl(NMe2)2⁺": "singlet", "SiCl(NMe2)2⁻": "singlet"}, "in_ωB97M-V_eV": {"adiabatic ionisation energy": 5.67, "adiabatic electron affinity": 1.74}}, {"species": "NMe2", "name": "dimethylaminyl radical", "spins": {"NMe2": "doublet", "NMe2⁺": "singlet", "NMe2⁻": "singlet"}, "in_ωB97M-V_eV": {"adiabatic ionisation energy, to NMe2⁺ (rearranged)": 5.76, "adiabatic electron affinity": 0.47}, "notes": ["NMe2⁺ has 1 stretched or broken C–H bond (1.97 Å) and 1 new N–H contact at a bonding distance (1.02 Å).", "In the search's def2-SVP, the lowest form with the neutral's bonds is a triplet 3.2 eV higher, which may not be a minimum."]}], "thresholds": [{"bond dissociation energy at 0 K": "SiCl(NMe2)3 → SiCl(NMe2)2 + NMe2", "eV": {"ωB97M-V": 4.29, "PBE0-D3(BJ)": 3.98, "r²SCAN-D4": 3.8, "B2GP-PLYP-D3(BJ)": 4.19}, "agreement": "They agree on its sign, and span 0.49 eV (11% of ωB97M-V's).", "of_which_eV": {"zero-point": -0.17, "spin–orbit": 0.0}}, {"dissociative ionisation": "e⁻ + SiCl(NMe2)3 → SiCl(NMe2)2⁺ + NMe2 + 2 e⁻", "eV": {"ωB97M-V": 9.96, "PBE0-D3(BJ)": 9.84, "r²SCAN-D4": 9.7, "B2GP-PLYP-D3(BJ)": 9.9}, "agreement": "They agree on its sign, and span 0.26 eV (3% of ωB97M-V's).", "of_which_eV": {"zero-point": -0.1, "spin–orbit": 0.0}, "dissociation_energy_of_SiCl(NMe2)3⁺_into_these_in_ωB97M-V_eV": 2.33}, {"dissociative ionisation": "e⁻ + SiCl(NMe2)3 → SiCl(NMe2)2 + NMe2⁺ (rearranged) + 2 e⁻", "eV": {"ωB97M-V": 10.05, "PBE0-D3(BJ)": 9.87, "r²SCAN-D4": 9.79, "B2GP-PLYP-D3(BJ)": 9.93}, "agreement": "They agree on its sign, and span 0.26 eV (3% of ωB97M-V's).", "of_which_eV": {"zero-point": -0.02, "spin–orbit": 0.0}, "dissociation_energy_of_SiCl(NMe2)3⁺_into_these_in_ωB97M-V_eV": 2.41}, {"dissociative attachment": "e⁻ + SiCl(NMe2)3 → SiCl(NMe2)2⁻ + NMe2", "eV": {"ωB97M-V": 2.55, "PBE0-D3(BJ)": 2.49, "r²SCAN-D4": 2.36, "B2GP-PLYP-D3(BJ)": 2.65}, "agreement": "They agree on its sign, and span 0.29 eV (11% of ωB97M-V's).", "of_which_eV": {"zero-point": -0.25, "spin–orbit": 0.0}}, {"dissociative attachment": "e⁻ + SiCl(NMe2)3 → SiCl(NMe2)2 + NMe2⁻", "eV": {"ωB97M-V": 3.82, "PBE0-D3(BJ)": 3.58, "r²SCAN-D4": 3.4, "B2GP-PLYP-D3(BJ)": 3.73}, "agreement": "They agree on its sign, and span 0.42 eV (11% of ωB97M-V's).", "of_which_eV": {"zero-point": -0.24, "spin–orbit": 0.0}}, {"ion pair": "e⁻ + SiCl(NMe2)3 → SiCl(NMe2)2⁻ + NMe2⁺ (rearranged) + e⁻", "eV": {"ωB97M-V": 8.3, "PBE0-D3(BJ)": 8.38, "r²SCAN-D4": 8.35, "B2GP-PLYP-D3(BJ)": 8.38}, "agreement": "They agree on its sign, and span 0.08 eV (1% of ωB97M-V's).", "of_which_eV": {"zero-point": -0.1, "spin–orbit": 0.0}}]}], "notes": ["In ωB97M-V the lowest dissociative ionisation here is e⁻ + SiCl(NMe2)3 → SiCl(NMe2)2⁺ + NMe2 + 2 e⁻, at 9.96 eV. Another is lower in B2GP-PLYP-D3(BJ).", "In ωB97M-V the lowest dissociative attachment here is e⁻ + SiCl(NMe2)3 → Si(NMe2)3 + Cl⁻, at 1.63 eV. It's the lowest in the other methods too."]}, "structures": [{"species": "SiCl(NMe2)3", "spin": "singlet", "in_ωB97X-D3(BJ)": {"parts": [{"part": "Si", "count": 1, "Hirshfeld_charge_e": 0.44}, {"part": "Cl", "count": 1, "distances_Å": {"Si–Cl": 2.087}, "Hirshfeld_charge_e": -0.17}, {"part": "NMe2", "count": 3, "distances_Å": {"Si–N": 1.7}, "Hirshfeld_charge_e": -0.09}], "angles_degrees": {"Cl–Si–N": [106, 107, 109], "N–Si–N": [109, 112, 113]}, "zero_point_energy_eV": 6.876, "atoms_Å": "Si 0.000 0.000 0.000; Cl -1.874 0.571 -0.720; C 0.496 -2.001 1.875; N -0.160 -1.558 0.662; C -0.813 -2.621 -0.078; H -0.230 -2.442 2.584; H 0.993 -1.156 2.369; H 1.262 -2.773 1.663; H -0.088 -3.392 -0.405; H -1.583 -3.121 0.538; H -1.308 -2.219 -0.973; C 1.448 2.128 1.032; N 0.463 1.084 1.231; C -0.425 1.317 2.356; H 0.981 3.112 0.832; H 2.085 2.238 1.929; H 2.101 1.880 0.184; H -1.147 0.491 2.449; H -1.000 2.255 2.240; H 0.145 1.380 3.301; C 2.201 -0.842 -1.406; N 1.043 0.028 -1.347; C 1.035 1.066 -2.359; H 2.281 -1.324 -2.397; H 3.146 -0.291 -1.225; H 2.121 -1.635 -0.649; H 1.912 1.738 -2.269; H 1.056 0.626 -3.373; H 0.126 1.677 -2.277"}}, {"species": "SiCl(NMe2)3⁺", "spin": "doublet", "⟨S²⟩_in_ωB97M-V": 0.76, "starts_relaxed": {"by the learned potential": 32, "by DFT": 2}, "in_ωB97X-D3(BJ)": {"parts": [{"part": "Si", "count": 1, "Hirshfeld_charge_e": 0.47, "Hirshfeld_spin": 0.01}, {"part": "Cl", "count": 1, "distances_Å": {"Si–Cl": 2.021}, "Hirshfeld_charge_e": -0.05, "Hirshfeld_spin": 0.0}, {"part": "NMe2", "count": 1, "distances_Å": {"Si–N": 1.74}, "Hirshfeld_charge_e": 0.25, "Hirshfeld_spin": 0.48}, {"part": "NMe2", "count": 1, "distances_Å": {"Si–N": 1.747}, "Hirshfeld_charge_e": 0.27, "Hirshfeld_spin": 0.51}, {"part": "NMe2", "count": 1, "distances_Å": {"Si–N": 1.67}, "Hirshfeld_charge_e": 0.05, "Hirshfeld_spin": 0.0}], "angles_degrees": {"Cl–Si–N": [109, 117], "N–Si–N": [97, 111, 112]}, "zero_point_energy_eV": 6.86, "atoms_Å": "Si 0.000 0.000 0.000; Cl -1.764 -0.107 -0.980; C 1.440 -1.685 1.667; N 0.162 -1.390 1.034; C -0.974 -2.083 1.619; H 1.412 -1.423 2.739; H 2.252 -1.134 1.177; H 1.642 -2.767 1.591; H -0.803 -3.171 1.564; H -1.085 -1.814 2.685; H -1.898 -1.844 1.081; C 1.053 1.655 1.967; N -0.138 1.189 1.272; C -1.388 1.475 1.957; H 0.990 2.748 2.098; H 1.119 1.200 2.971; H 1.955 1.412 1.393; H -2.245 1.126 1.369; H -1.477 2.564 2.105; H -1.402 0.997 2.953; C 1.995 -0.847 -1.659; N 1.371 0.250 -0.919; C 1.678 1.577 -1.455; H 1.712 -0.822 -2.725; H 3.093 -0.779 -1.588; H 1.684 -1.820 -1.249; H 2.759 1.780 -1.375; H 1.385 1.658 -2.515; H 1.141 2.357 -0.895"}}], "run_times": ["ωB97X-D3(BJ) relaxations of a neutral species, with its vibrations, and its single points in four functionals and with spin–orbit coupling, and its ions at that structure, its Hartree–Fock orbitals and its dipole in small fields, in PySCF, 2 runs (28 to 29 atoms): 2,256 to 2,787 s each on 16 vCPUs (AMD EPYC, Intel Xeon).", "search over the ions' shapes, conformers and spins, with the learned potential OrbMol-v2, 4 runs (9 to 29 atoms): 78 to 278 s each on 4 vCPUs (AMD EPYC, Intel Xeon).", "ωB97X-D3(BJ) relaxations of a cation, with its vibrations, and its single points in four functionals and with spin–orbit coupling, in PySCF, 2 runs (28 to 29 atoms): 1,251 to 3,573 s each on 16 vCPUs (AMD EPYC).", "ωB97X-D3(BJ) relaxations of an anion, in PySCF (29 atoms): 1,631 s on 16 vCPUs (AMD EPYC).", "ωB97X-D3(BJ) relaxations of an anion, with its vibrations, and its single points in four functionals and with spin–orbit coupling, in PySCF (28 atoms): 1,355 s on 16 vCPUs (AMD EPYC).", "ωB97X-D3(BJ) relaxations of a neutral species, with its vibrations, and its single points in four functionals and with spin–orbit coupling, and its ions at that structure, its Hartree–Fock orbitals and its dipole in small fields, in PySCF, 2 runs (1 to 9 atoms): 20 to 333 s each on 4 vCPUs (AMD EPYC).", "ωB97X-D3(BJ) relaxations of a cation, with its vibrations, and its single points in four functionals and with spin–orbit coupling, in PySCF, 2 runs (1 to 9 atoms): 14 to 185 s each on 4 vCPUs (AMD EPYC, Intel Xeon).", "ωB97X-D3(BJ) relaxations of an anion, with its vibrations, and its single points in four functionals and with spin–orbit coupling, in PySCF, 2 runs (1 to 9 atoms): 13 to 236 s each on 4 vCPUs (AMD EPYC).", "ωB97X-D3(BJ) relaxations of a neutral species, with its vibrations, and its single points in four functionals and with spin–orbit coupling, and its ions at that structure, its Hartree–Fock orbitals and its dipole in small fields, in PySCF (20 atoms): 1,166 s on 8 vCPUs (AMD EPYC).", "ωB97X-D3(BJ) relaxations of a cation, with its vibrations, and its single points in four functionals and with spin–orbit coupling, in PySCF (20 atoms): 982 s on 8 vCPUs (AMD EPYC).", "ωB97X-D3(BJ) relaxations of an anion, with its vibrations, and its single points in four functionals and with spin–orbit coupling, in PySCF (20 atoms): 1,627 s on 8 vCPUs (AMD EPYC)."]}